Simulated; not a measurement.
{"formula": "CoFe2(PO4)3", "space_group": "R-3c", "property": "refractive index and optical absorption", "method": {"name": "r²SCAN+U by independent particles, moved to HSE06's gap, without excitons, local fields, phonons or spin–orbit coupling", "program": "dft", "known_error": "We have no test on magnets, and in our tests on 54 other crystals with direct gaps over 1.2 eV, it missed the refractive index measured below the gap by 3% on average."}, "notes": ["The onsets share the error of HSE06's gap. In our tests on 44 magnetic insulators of 3d metals, HSE06 missed the measured gap, mostly an edge of absorption, by 0.7 eV on average, and was usually too wide.", "Coordinates of k are in the reciprocal axes of the conventional cell.", "The remaining notes are on the crystal's structure and ground state.", "In our tests on oxides, the gap in r²SCAN with a U missed measured ones by 0.5 eV on average, and was about as often too wide as too narrow.", "r²SCAN+U can choose the wrong magnetic order, or give one to a crystal that really has none."], "caution": "Some of these results are doubtful; see the notes after them.", "values": {"refractive_index_at_long_wavelengths": 2.06, "electronic_permittivity": 4.25, "refractive_index_at_589_nm": 2.43, "refractive_index_at_589_nm_by_polarisation": {"across c": 2.4, "along c": 2.49}, "birefringence_at_long_wavelengths": 0.07, "birefringence_at_589_nm": 0.4, "abbe_number": null, "onset_of_direct_absorption_at_1_per_μm_eV": 1.8, "onset_above_band_gap_eV": 0.01, "onset_of_direct_absorption_at_10_per_μm_eV": 1.86, "direct_absorption_at_589_nm_per_μm": 20, "efficiency_of_an_ideal_solar_cell_0.5_μm_thick_by_direct_absorption_percent": 26.8}, "structure": {"cell": {"a": 8.566, "c": 20.042}, "sites": [["Co", "6b", 0, 0, 0], ["Fe", "12c", 0, 0, 0.1457], ["P", "18e", 0.2983, 0, 0.25], ["O", "36f", 0.0099, 0.177, 0.9285], ["O", "36f", 0.0128, 0.2053, 0.3121]], "relaxed_in": "r²SCAN+U (U = 2.3 eV on Co and 2.5 eV on Fe)", "starting_structure": "a calculated one from the Alexandria database"}, "ground_state": {"method": "r²SCAN+U", "program": "dft", "energy_above_hull_meV_per_atom": 60, "magnetic_order": "antiferromagnetic", "kind_of_order_is_decided_in_this_method": false}, "notes_on_the_results": {"notes": ["Every transition is moved up by 1.10 eV, which makes the least direct gap 1.80 eV, as in HSE06. That is also its band gap, to within 0.02 eV.", "The transition across r²SCAN+U's least direct gap, at a point near k = (0, 0.02, 0.27), is weak: its Kane energy 2|p|²/m is 0.02 eV, as a mean over polarisations (0.03 across c and 0.00 along c). No transition at that point up to 3.0 eV higher has a mean Kane energy of 1 eV. But absorption is strong just above that gap, so the transition across the least direct gap doesn't describe the edge.", "The polarisations' onsets lie close together: their spread, from where one reaches 1 per μm to where all do, is 0.02 eV.", "Up to 9 eV, the mean ε₂, smoothed by 0.1 eV, has 5 peaks, of which the lowest in energy and the most prominent are 4.1 at 2.1 eV, 2.7 at 4.4 eV, 2.7 at 5.6 eV and 1.5 at 6.7 eV.", "Light of 589 nm lies above the direct gap, so the index there is the real part of a complex one, which we haven't tested and which can change fast with the wavelength. The mean index doesn't rise from 656 nm to 486, where it is 2.85 and 1.63, so it has no Abbe number.", "Sunlight (AM1.5G) offers 19.9 mA/cm² above the band gap of 1.79 eV, of which a film 500 nm thick on a mirror, with no reflection at its front, absorbs 19.5. With only the radiative loss of a perfect absorber with that gap, a film's efficiency would be 26.8%. That is as uncertain as the absorption near the edge.", "The shift exceeds the gap that it corrects, so the strength of the absorption near the edge is uncertain. Where that absorption is strong, the index is uncertain too, even at long wavelengths. In a magnet one shift for all transitions is crude, and those within an ion's own shell, which colour many such crystals, are missing. Its magnetic order, with its orbitals, has less symmetry than the given structure, and so adds to any difference between polarisations. Domains, or warmth, would average that part out.", "The order of its spins splits polarisations that the given structure makes alike, so the spread of the onsets is unsure, and the birefringence may owe something to that order.", "The remaining notes are on the crystal's structure and ground state.", "The magnetic order is undecided, since the runs disagree on how the lowest states rank.", "Against the structure on which the magnetic orders were first compared, the lowest one's relaxation strains the crystal by up to 2.2% and shifts atoms by up to 0.09 Å."]}, "run_times": {"this_property": ["HSE06 single point with band energies (36 atoms, 16 k-points, bands at 5 k-points, spin-polarised): 2.3 min on 16 vCPUs (AMD EPYC).", "r²SCAN+U single point with independent-particle optics (36 atoms, 105 k-points, 263 bands, k·p interpolation between the k-points, spin-polarised): 4.0 min on 16 vCPUs (AMD EPYC).", "r²SCAN+U single point with independent-particle optics (36 atoms, 105 k-points, 1 k-point for the optics, 75 empty bands, spin-polarised): 4.3 min on 16 vCPUs (AMD EPYC).", "Together these used 2.8 vCPU-hours."]}}